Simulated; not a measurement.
{"formula": "K2Na3TlI6", "space_group": "C2/m", "property": "electric field gradients and quadrupole couplings", "method": {"name": "r²SCAN+rVV10", "program": "dft", "known_error": "In our tests on 74 crystals, 83 quadrupole couplings of various elements lay typically 10% from the measured ones, and within 25% four times in five, though small ones can be far off."}, "notes": ["The gradients are for atoms at rest. Vzz is the tensor's principal value of largest size. A coupling is the size of eQVzz/h, for the isotope's tabulated quadrupole moment Q (Stone, IAEA, INDC(NDS)-0833, 2021). A site's number counts its element's sites in the structure's order.", "Spin–orbit coupling is left out, which can move the gradients at and beside Tl and I. In our tests it moved some heavy elements' by next to nothing, and Bi's in Bi₂Se₃ by over half.", "We haven't compared a gradient at Tl with measurement, so the known error doesn't cover it.", "The remaining notes are on the crystal's structure and ground state.", "Without spin–orbit coupling, the gap in r²SCAN+rVV10 of a halide of Tl or Pb is typically about 10% too narrow.", "With spin–orbit coupling a gap in r²SCAN+rVV10 is usually too narrow, so it needn't be nearer the real one than the gap without."], "values": {"sites": {"K": {"Vzz_1e21_V_per_m2": -0.52, "asymmetry": 0.03, "isotope": "39K", "quadrupole_coupling_size_MHz": 0.76, "highest_NQR_line_MHz": 0.38}, "Na1": {"Vzz_1e21_V_per_m2": 0.101, "asymmetry": 0.15, "isotope": "23Na", "quadrupole_coupling_size_MHz": 0.254, "highest_NQR_line_MHz": 0.128}, "Na2": {"Vzz_1e21_V_per_m2": 0.099, "asymmetry": 0.11, "isotope": "23Na", "quadrupole_coupling_size_MHz": 0.249, "highest_NQR_line_MHz": 0.125}, "Tl": {"Vzz_1e21_V_per_m2": -2.5, "asymmetry": 0.17}, "I1": {"Vzz_1e21_V_per_m2": -0.161, "asymmetry": 0.48, "Vzz_axis": "along b", "isotope": "127I", "quadrupole_coupling_size_MHz": 2.67, "highest_NQR_line_MHz": 0.77}, "I2": {"Vzz_1e21_V_per_m2": 4.16, "asymmetry": 0.03, "Vzz_axis": "along its bonds to Na and Tl", "isotope": "127I", "quadrupole_coupling_size_MHz": 69.3, "highest_NQR_line_MHz": 20.8}, "I3": {"Vzz_1e21_V_per_m2": -4.21, "asymmetry": 0.39, "Vzz_axis": "along its bonds to K and Na", "isotope": "127I", "quadrupole_coupling_size_MHz": 70.0, "highest_NQR_line_MHz": 20.4}}}, "structure": {"cell": {"a": 20.758, "b": 4.695, "c": 9.549, "beta": 104.66}, "sites": [["K", "4i", 0.3342, 0, 0.1694], ["Na", "2a", 0, 0, 0], ["Na", "4i", 0.3336, 0, 0.6682], ["Tl", "2c", 0, 0, 0.5], ["I", "4i", 0.1615, 0, 0.0954], ["I", "4i", 0.1724, 0, 0.5681], ["I", "4i", 0.494, 0, 0.7647]], "relaxed_in": "r²SCAN+rVV10", "starting_structure": "a calculated one from the Alexandria database"}, "ground_state": {"method": "r²SCAN+rVV10", "program": "dft", "energy_above_hull_meV_per_atom": 12, "magnetic_order": "none"}, "notes_on_the_results": {"notes": ["By Löwdin's projections, I1's p orbital along the axis of Vzz holds 1.91 electrons, and the two across it 1.91 each on average; I2's p orbital along the axis of Vzz holds 1.83 electrons, and the two across it 1.90 each on average; I3's p orbital along the axis of Vzz holds 1.90 electrons, and the two across it 1.83 each on average. These counts move charge from anions to cations, so they compare only between sites with like neighbours, and to about 0.03 electron. In our tests an imbalance of under 0.2 electron followed the gradient poorly."]}, "run_times": {"this_property": ["r²SCAN+rVV10 single point with electric field gradients (12 atoms, 96 k-points): 11 s on 16 vCPUs (AMD EPYC).", "r²SCAN+rVV10 single point (12 atoms, 96 k-points): 26 s on 16 vCPUs (AMD EPYC).", "Together these used 9.9 vCPU-minutes."]}}